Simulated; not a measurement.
{"formula": "C10H18N2O7Zn", "space_group": "P-1", "property": "band gap", "method": {"name": "HSE06, without phonons or spin–orbit coupling, but for the values that name the coupling", "program": "dft", "known_error": "In our tests on crystals other than halides to which it gave 4 to 6 eV, HSE06 missed 14 measured band gaps by 0.4 eV on average, nearly always too narrow, and 28 edges of absorption by as much, either way."}, "notes": ["Coordinates of k are in the reciprocal axes of the conventional cell."], "values": {"band_gap_eV": 4.81, "gap_type": "direct", "valence_top_at": "zone-boundary point k = (0.5, −0.5, 0)", "conduction_bottom_at": "zone-boundary point k = (0.5, −0.5, 0)", "least_direct_gap_eV": 4.81, "band_gap_with_spin_orbit_eV": 4.81}, "structure": {"cell": {"a": 5.405, "b": 10.226, "c": 12.059, "alpha": 82.73, "beta": 87.42, "gamma": 89.81}, "sites": [["N", "2i", 0.0771, 0.0348, 0.1452], ["N", "2i", 0.2491, 0.9859, 0.606], ["H", "2i", 0.0558, 0.1479, -0.0115], ["H", "2i", 0.0125, 0.3641, 0.469], ["H", "2i", 0.0302, 0.3452, 0.3411], ["H", "2i", 0.0525, 0.6821, 0.347], ["H", "2i", 0.0454, 0.5714, 0.0454], ["H", "2i", 0.104, 0.0959, 0.4012], ["H", "2i", 0.0971, 0.9219, 0.4068], ["H", "2i", 0.1654, 0.9503, 0.1759], ["H", "2i", 0.1841, 0.1088, 0.1674], ["H", "2i", 0.164, 0.5451, 0.3939], ["H", "2i", 0.1889, 0.4771, 0.7436], ["H", "2i", 0.2808, 0.0229, 0.9926], ["H", "2i", 0.2303, 0.3488, 0.0945], ["H", "2i", 0.2506, 0.7669, 0.1001], ["H", "2i", 0.3427, 0.0709, 0.5746], ["H", "2i", 0.3397, 0.9079, 0.5764], ["H", "2i", 0.378, 0.2826, 0.4564], ["H", "2i", 0.3953, 0.721, 0.4653], ["Zn", "2i", 0.2563, 0.9642, 0.7725], ["C", "2i", 0.0023, 0.0066, 0.4364], ["C", "2i", 0.0925, 0.0454, 0.0216], ["C", "2i", 0.2137, 0.5597, 0.0909], ["C", "2i", 0.3155, 0.4359, 0.1186], ["C", "2i", 0.3434, 0.2217, 0.7846], ["C", "2i", 0.3269, 0.6699, 0.122], ["C", "2i", 0.3507, 0.7098, 0.7979], ["C", "2i", 0.3565, 0.4667, 0.7898], ["C", "2i", 0.4592, 0.3424, 0.8172], ["C", "2i", 0.4676, 0.5778, 0.8224], ["O", "2i", 0.1245, 0.3743, 0.4013], ["O", "2i", 0.1368, 0.2259, 0.7421], ["O", "2i", 0.1439, 0.7217, 0.7554], ["O", "2i", 0.154, 0.6383, 0.4063], ["O", "2i", 0.464, 0.1136, 0.8062], ["O", "2i", 0.4675, 0.8101, 0.8244], ["O", "2i", 0.4998, 0.2242, 0.4951]], "relaxed_in": "r²SCAN+rVV10", "starting_structure": "a measured one from the Crystallography Open Database"}, "ground_state": {"method": "r²SCAN+rVV10", "program": "dft", "energy_above_hull_meV_per_atom": 93, "band_gap_eV": 3.91, "magnetic_order": "none"}, "notes_on_the_results": {"notes": ["The valence bands are as high at the zone-boundary point k = (0.5, 0, 0.5), to within 0.01 eV.", "Spin–orbit coupling doesn't change the gap in r²SCAN on this structure, and so is taken not to change HSE06's.", "The remaining notes are on the crystal's structure and ground state.", "Its volume ends 6% smaller than in the measured structure from which it began. The calculation leaves out thermal and zero-point expansion."]}, "run_times": {"this_property": ["HSE06 single point with band energies (76 atoms, 8 k-points, bands at 4 k-points): 26 s on 32 vCPUs (AMD EPYC).", "r²SCAN single point, 2 runs (76 atoms): 11 s (16 k-points) and 29 s (64 k-points) on 16 vCPUs (AMD EPYC).", "r²SCAN single point with band energies, 3 runs (76 atoms, 16 k-points): from 16 s (bands at 24 k-points) to 29 s (bands at 79 k-points) on 16 vCPUs (AMD EPYC), summing to 65 s.", "r²SCAN+SOC single point with band energies (76 atoms, 16 k-points, with a search for the band edges over many further k-points): 29 s on 16 vCPUs (AMD EPYC).", "Together these used 50 vCPU-minutes.", "Of these, the runs added for a study of the band edges with spin–orbit coupling (methods run: r²SCAN, r²SCAN+SOC) used 36 vCPU-minutes.", "A calculation may also rest on runs that weren't added for it."]}}